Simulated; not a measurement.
{"formula": "Sc2In", "space_group": "P6_3/mmc", "property": "plasma frequency and Fermi velocity", "method": {"name": "r²SCAN", "program": "The DFT code and BoltzTraP2 26.3.1", "known_error": "In our tests on 28 metals, its plasma frequencies missed the measured ones by 13% in the median and were mostly too high, most of all in the magnets Fe and FeSn, at 1.7 and 2.6 times the measured."}, "notes": ["BoltzTraP2 interpolated the bands from 1905 irreducible k-points. The sums over the Fermi surface are at 300 K, without spin–orbit coupling. The plasma frequency is Drude's, unscreened. All electrons are taken to have one mean free path λ, which isn't calculated. Correlations that make electrons heavier are left out.", "These are the figures of the magnetic order that is given, and can change much with that order.", "The remaining notes are on the crystal's structure and ground state.", "r²SCAN can give a metal moments that are too large, or that the real one lacks, and can choose the wrong order."], "caution": "Some of these results are doubtful; see the notes after them.", "structure": {"cell": {"a": 5.034, "c": 6.296}, "sites": [["Sc", "2a", 0, 0, 0], ["Sc", "2c", "1/3", "2/3", 0.25], ["In", "2d", "1/3", "2/3", 0.75]], "relaxed_in": "r²SCAN", "starting_structure": "a calculated one from the Materials Project"}, "values": {"plasma_frequency_eV": 2.46, "rms_fermi_velocity_1e5_m_per_s": 2.46, "resistivity_times_mean_free_path_1e-16_ohm_m2": 21.9, "lowest_plasma_frequency_eV": 2.23, "highest_plasma_frequency_eV": 2.85, "resistivity_times_mean_free_path_along_best_axis_1e-16_ohm_m2": 16.2, "resistivity_times_mean_free_path_along_worst_axis_1e-16_ohm_m2": 26.6, "spin_polarisation_of_current_percent": 46}, "ground_state": {"method": "r²SCAN", "program": "dft", "energy_above_hull_meV_per_atom": 0, "magnetic_order": "ferromagnetic"}, "notes_on_the_results": {"notes": ["The plasma frequency is 2.23 eV in the ab plane and 2.85 along c, with a root mean square of 2.46.", "The resistivity times λ is 26.6 × 10⁻¹⁶ Ω m² in the ab plane and 16.2 along c, with a harmonic mean of 21.9.", "The mean plasma frequency is 2.10 eV for the majority spin and 1.28 eV for the minority spin, which add in squares. In these sums the two spins have 0.80 and 0.08 states per eV and atom, with root-mean-square velocities of 2.20 and 4.25 × 10⁵ m/s. With one relaxation time, the current's spin polarisation is 46%, in favour of the majority spin.", "A check of the slopes at some points suggests that the interpolation makes the plasma frequency about 5% too low."]}, "run_times": {"this_property": ["r²SCAN single point with band energies, 10 runs (6 atoms, 1,152 k-points, spin-polarised): from 12 s (bands at 60 k-points) to 49 s (bands at 952 k-points) on 16 vCPUs, summing to 4.3 min.", "BoltzTraP2, band interpolation and Boltzmann transport, 5 runs (6 atoms): from 5 s (8 bands, 126 irreducible k-points) to 43 s (9 bands, 1,905 irreducible k-points) on 4 vCPUs (AMD EPYC), summing to 71 s.", "Together these used 74 vCPU-minutes."]}}